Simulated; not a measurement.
{"formula": "LiAc2TcO6", "space_group": "P2_1/c", "property": "magnetic ground state among collinear orders", "method": {"name": "r²SCAN", "program": "dft", "known_error": "On insulators without a U in our tests, it told rightly whether a magnet has a net moment or is an antiferromagnet in 124 of 135, missed measured ordered moments by 0.4 μB on average, and gave an order to 9 of 22 that really have none."}, "notes": ["The moments are spins alone, and a site's is that within a sphere whose radius is about 0.4 of its atom's shortest bond. That holds only a third to three quarters of a 4d or 5d ion's spin.", "A label such as O1 counts that element's sites, in the structure's order.", "The values with spin–orbit coupling rest on a further run, with no atom moved and the spins started along c. All the others leave it out."], "caution": "Some of these results are doubtful; see the notes after them.", "structure": {"cell": {"a": 5.738, "b": 5.644, "c": 9.768, "beta": 126.15}, "sites": [["Li", "2a", 0, 0, 0], ["Ac", "4e", 0.2525, 0.0132, 0.7485], ["Tc", "2d", 0.5, 0, 0.5], ["O", "4e", 0.1984, 0.002, 0.2594], ["O", "4e", 0.2758, 0.7305, 0.035], ["O", "4e", 0.3065, 0.2463, 0.0311]], "relaxed_in": "r²SCAN", "starting_structure": "a calculated one from the Alexandria database"}, "values": {"magnetic_order": "antiferromagnetic", "kind_of_order_is_decided_in_this_method": true, "net_moment_μB_per_formula_unit": 0.0, "site_moments_μB": {"Tc": [1.06, -1.06, 1.01, -1.01], "O1": [0.03, -0.03], "O2": [0.08, -0.08], "O3": [0.04, -0.04]}, "with_spin_orbit": {"sizes_of_spin_moments_μB": {"Tc": 1.03}}, "without_it_on_the_same_k_points": {"sizes_of_spin_moments_μB": {"Tc": 1.03}}, "list_of_orders": [{"order": "the ground state's order (spins opposed in half of the Tc–Tc pairs at 5.63 Å, 2/3 at 5.65 Å and all at 5.74 Å)", "energy_meV_per_magnetic_atom": -1.3}, {"order": "parallel spins", "energy_meV_per_magnetic_atom": 0}, {"order": "spins opposed in none of the Tc–Tc pairs at 5.63 Å, 2/3 at 5.65 Å and all at 5.74 Å", "energy_meV_per_magnetic_atom": 2.0}, {"order": "spins opposed in half of the Tc–Tc pairs at 5.63 Å, 1/3 at 5.65 Å and all at 5.74 Å", "energy_meV_per_magnetic_atom": 3.9}, {"order": "spins opposed in all of the Tc–Tc pairs at 5.63 Å, none at 5.65 Å and all at 5.74 Å", "energy_meV_per_magnetic_atom": 5.0}]}, "ground_state": {"method": "r²SCAN", "program": "dft", "energy_above_hull_meV_per_atom": 0}, "notes_on_the_results": {"notes": ["By their coarse meshes of k-points, the list's energies can be several meV off.", "Spins are opposed in 3/5 of the Tc–Tc pairs at 5.64 Å and in all at 5.74 Å. The spins form alternating (1 1 −1) layers, 4.0 Å apart.", "This is the lowest state found from nine collinear starts. The list's distances and energies, per Tc, are from rougher runs with fewer k-points, on the structure relaxed from parallel spins. With the two compared states relaxed and with the full k-points, this state lies 2.3 meV per Tc below parallel spins. The list leaves out further states, from +4.0 up.", "In its magnetic order, a distortion shifts atoms by up to 0.01 Å, which is averaged out in the structure that is given.", "The ground state's band edges weren't searched for again with spin–orbit coupling, so its gap with that may be too wide.", "Without a U, the gap in r²SCAN of a compound with moments on an open d shell can be several times too narrow."]}}